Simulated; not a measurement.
{"formula": "Ta6S", "space_group": "P-1", "property": "orbital make-up of the electronic states", "method": {"name": "r²SCAN, with Löwdin's projections of the states", "program": "our DFT code", "known_error": "In our tests on 61 crystals, our DFT code and VASP agreed within 0.05 eV on a centre and 1 point on a share nine times in ten, but another choice of orbitals often changes a share by 10 to 60% of itself, and typically moves a centre by 0.1 eV, or by 0.3 for an early metal's d and 0.7 for a metal's p."}, "notes": ["Our DFT code projects the states on free atoms' orbitals, made orthogonal by Löwdin's method, and our own script averages over energy, so counts and shares are approximate.", "A shell's centre is the mean energy of the middle 80% of its filled states, over all its element's atoms, and its marks are the means around their 10% and 90% points. Its count includes its share of the bonds, so a formally empty shell has one too.", "Energies are from the Fermi level, and states are counted down to −17 eV. A shell may have gaps between its marks, so its centre is a mean and needn't be a level. Weight in a distant band can pull a mark far out, and the centre too.", "Densities of states are of both spins, and are converged to about 5%, except beside narrow peaks and in dips. Those at the Fermi level are averaged over about 0.1 eV, so beside a steep edge they take in its tail.", "The rest of the states lies in shells that aren't named, such as most elements' outer s, or in no orbital, as between the atoms. Most metals' empty p shells aren't projected on, so their neighbours' counts and shares take in part of that weight.", "These states are calculated without spin–orbit coupling, which would split Ta 5d."], "structure": {"cell": {"a": 5.246, "b": 7.547, "c": 7.548, "alpha": 113.9, "beta": 98.35, "gamma": 109.03}, "sites": [["Ta", "1a", 0, 0, 0], ["Ta", "1d", 0.5, 0, 0], ["Ta", "2i", 0.0022, 0.3707, 0.2949], ["Ta", "2i", 0.1498, 0.721, 0.1501], ["Ta", "2i", 0.2284, 0.0641, 0.6911], ["Ta", "2i", 0.441, 0.2262, 0.4092], ["Ta", "2i", 0.4719, 0.4248, 0.1362], ["S", "2i", 0.0734, 0.3001, 0.585]], "relaxed_in": "r²SCAN", "starting_structure": "a measured one from the Crystallography Open Database"}, "values": {"filled_shells": {"Ta 5d": {"electrons_per_atom": 4.0, "centre_eV": -2.18, "lower_mark_eV": -5.1, "upper_mark_eV": -0.6}, "S 3p": {"electrons_per_atom": 4.3, "centre_eV": -6.95, "lower_mark_eV": -8.0, "upper_mark_eV": -3.3}}, "states_at_the_fermi_level_per_eV_per_atom": 0.5, "mean_states_per_eV_per_atom_in_ranges_from_the_fermi_level": {"−1.5 to 0 eV": 0.89, "−0.3 to 0 eV": 0.62, "0 to 0.3 eV": 0.47, "0 to 1.5 eV": 0.63}, "shares_at_the_fermi_level_percent": {"Ta 5d": 86, "S 3p": 2, "the rest": 12}, "states_at_the_fermi_level_per_eV_per_atom_of_its_element": {"Ta 5d": 0.5, "S 3p": 0.06}}, "ground_state": {"method": "r²SCAN", "program": "our DFT code", "energy_above_hull_meV_per_atom": 0, "magnetic_order": "none"}, "notes_on_the_results": {"notes": ["Within 1.5 eV of the Fermi level the density of states, per eV and atom and averaged over about 0.1 eV, is highest (1.23) at −1.40 eV. Within 1.5 eV of the Fermi level it is lowest (0.43) at +0.10 eV."]}, "run_times": {"this_property": ["Our DFT code, r²SCAN single point with density of states (14 atoms, 288 k-points, 1,540-point k-mesh for the density of states): 1.7 min on 16 vCPUs (AMD EPYC)."]}}